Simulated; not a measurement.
{"material": "Na(110) on C-ended Ti₃AlC(111) (antiperovskite structure)", "family": "metal films on conducting carbides and nitrides", "design": {"metal": "Na(110)", "substrate": "Ti3AlC(111):C"}, "interface": "Na(110) on C-ended Ti₃AlC(111) (antiperovskite structure)", "metal_structure": "bcc", "model": "A clean film on a clean face, at 0 K. It is strained to a common cell with at least six of its atoms to a layer, and never to a smaller one or a multiple of that, even where the two lattices match, so it usually meets the face at many different sites. The work of adhesion is the work to part them, or twice the metal's surface energy if that is less. The contact angle follows from it by the Young–Dupré equation.", "method": "r²SCAN+rVV10 with PAW at 450 eV, in the DFT code. The learned potential PET-MAD searched for the face's reconstruction and the film's placing, and DFT relaxed the lowest that it found, with the ceramic's lower half held and the film's outer layers rigid. There is no dipole correction. Each material's crystal and surface energy, and an insulator's band edges, were calculated once beforehand, and aren't among this design's timed runs.", "check_against_measurements": {"summary": "The work of adhesion was compared with published wetting, mostly read at second hand (Samsonov 1980, Xiao 1996, Nicholas 1998, Frage 2002, and others). Nearly all is of liquid drops, whose works were divided by 0.78, the median ratio of the liquids' measured tensions to the calculated surface energies. Only six pairs on these crystals were scored, too few for a verdict. Changes between Ag, Cu, Co and Ni on TiN were 0.89 J/m² off, against 1.68 for predicting none. The one change of substrate was 2.7 J/m² off, against a single doubtful angle for Co on ZrN, so the least change is supported only for a change of metal. On TiN and TiC, Ag, Cu, Co and Sn came out 0.5 to 1.2 J/m² too high. Pairs that reacted in the laboratory or were disputed were left out, though some are allowed here, such as Co on TiC. The angle was not scored, and the height is unchecked. Those six are all on the rock salt structure. Two that were found later, Cu on Mo₂C and Ag on Ti₂SnC, were missed by 0.1 and 0.2 J/m². The second was calculated to wet fully, so its value is just twice silver's surface energy. The other structures are unchecked, as are films of Sb, Bi and compounds.", "properties": {"work of adhesion": {"bar": "missed, with an error in a change of 1.30 J/m² where at most 0.45 was allowed, on 4 independent changes where 8 were needed", "least_change_taken_as_resolved": "1.5 J/m²"}}}, "warnings": ["This face's ending names its highest atoms, or an ionic crystal's highest cation, which needn't make up its whole outer plane."], "work_of_adhesion_J_per_m2": 0.53, "work_to_part_J_per_m2": 1.54, "work_to_part_before_sides_relax_J_per_m2": 1.62, "work_to_part_by_PET_MAD_J_per_m2": 1.33, "given_back_as_sides_relax_J_per_m2": {"film": 0.03, "ceramic": 0.05}, "contact_angle_degrees": 0, "metal_surface_energy_J_per_m2": 0.26, "ceramic_surface_energy_mean_of_both_faces_J_per_m2": 2.89, "first_layer_above_highest_ceramic_atom_angstrom": 1.74, "first_layer_to_nearest_ceramic_atom": {"Na–Ti": {"least_angstrom": 2.97, "mean_angstrom": 3.08, "film_atoms": 7, "film_atoms_near_the_least": 7, "near_means_within_angstrom": 0.35}, "Na–Al": {"least_angstrom": 3.25, "mean_angstrom": 3.54, "film_atoms": 7, "film_atoms_near_the_least": 4, "near_means_within_angstrom": 0.35}, "Na–C": {"least_angstrom": 2.46, "mean_angstrom": 2.63, "film_atoms": 7, "film_atoms_near_the_least": 6, "near_means_within_angstrom": 0.35}}, "in_the_top_angstrom_of_a_cell_of_the_bare_face": "1 C and 3 Ti", "area_angstrom2": 89.9, "film_principal_strains": [0.0376, -0.0116], "angle_as_laid_between_film_shortest_in_plane_bond_and_face_shortest_repeat_degrees": 23.4, "k_mesh": [5, 2, 1], "crystals": ["Ti₃AlC is indexed in Pm-3m, with a = 4.160 Å, as DFT relaxed it. It started from the Materials Project's entry mp-3271, which PET-MAD relaxed first."], "structure_relaxed_by_PET_MAD": {"cell_angstrom": [[5.884, 0.0, 0.0], [2.942, 15.286, 0.0], [0.0, 0.0, 30.184]], "elements": ["Ti", "Ti", "Ti", "Ti", "Ti", "Ti", "Ti", "Ti", "Ti", "Al", "Al", "Al", "C", "C", "C", "Ti", "Ti", "Ti", "Ti", "Ti", "Ti", "Ti", "Ti", "Ti", "Al", "Al", "Al", "C", "C", "C", "Ti", "Ti", "Ti", "Ti", "Ti", "Ti", "Ti", "Ti", "Ti", "Al", "Al", "Al", "C", "C", "C", "Ti", "Ti", "Ti", "Ti", "Ti", "Ti", "Ti", "Ti", "Ti", "Al", "Al", "Al", "C", "C", "C", "Na", "Na", "Na", "Na", "Na", "Na", "Na", "Na", "Na", "Na", "Na", "Na", "Na", "Na", "Na", "Na", "Na", "Na", "Na", "Na", "Na", "Na", "Na", "Na", "Na", "Na", "Na", "Na"], "positions_angstrom": [[1.485, 4.254, 5.651], [4.427, 9.35, 5.651], [7.369, 14.445, 5.651], [5.882, 1.68, 5.652], [2.94, 6.775, 5.652], [5.882, 11.871, 5.652], [4.396, 4.254, 5.651], [7.338, 9.35, 5.651], [4.396, 14.445, 5.651], [2.941, 1.698, 5.5], [5.883, 6.793, 5.5], [2.941, 11.889, 5.5], [5.883, 3.397, 6.771], [2.941, 8.492, 6.771], [5.883, 13.588, 6.771], [4.416, 2.549, 7.993], [1.474, 7.644, 7.993], [4.416, 12.74, 7.993], [5.884, 15.284, 7.992], [5.884, 5.093, 7.992], [2.942, 10.188, 7.992], [1.469, 2.549, 7.992], [4.411, 7.644, 7.992], [7.353, 12.74, 7.992], [2.942, 15.285, 7.977], [2.942, 5.095, 7.977], [5.884, 10.19, 7.977], [2.942, 1.698, 9.193], [5.884, 6.794, 9.193], [2.942, 11.889, 9.193], [1.458, 0.845, 10.378], [4.392, 5.941, 10.378], [7.362, 11.035, 10.404], [2.927, 3.4, 10.381], [5.886, 8.496, 10.39], [2.96, 13.589, 10.393], [4.408, 0.845, 10.407], [1.456, 5.934, 10.389], [4.424, 11.034, 10.381], [5.883, 3.392, 10.383], [2.933, 8.491, 10.386], [5.894, 13.591, 10.384], [5.89, 0.001, 11.623], [2.914, 5.094, 11.608], [5.888, 10.192, 11.62], [1.468, 4.261, 12.895], [4.384, 9.317, 12.798], [7.392, 14.382, 12.849], [5.892, 1.686, 12.88], [2.941, 6.786, 12.851], [5.846, 11.903, 12.84], [4.42, 4.201, 12.757], [7.33, 9.352, 12.894], [4.469, 14.453, 12.818], [2.932, 1.704, 12.702], [5.871, 6.785, 12.695], [2.95, 11.88, 12.736], [5.837, 3.412, 13.896], [2.936, 8.482, 13.9], [5.908, 13.592, 13.944], [12.927, 11.817, 15.614], [9.911, 13.619, 15.688], [12.782, 15.726, 15.545], [10.208, 17.951, 15.75], [13.3, 20.38, 15.582], [10.128, 22.724, 15.572], [9.914, 9.719, 15.788], [6.9, 9.513, 18.743], [9.821, 11.67, 18.864], [12.785, 13.811, 18.806], [9.846, 15.937, 18.768], [12.821, 18.144, 18.732], [9.925, 20.38, 18.73], [12.839, 22.575, 18.758], [12.684, 11.642, 21.708], [9.742, 13.826, 21.708], [12.684, 16.01, 21.708], [9.742, 18.193, 21.708], [12.684, 20.377, 21.708], [9.742, 22.561, 21.708], [9.742, 9.458, 21.708], [6.8, 9.458, 24.684], [9.742, 11.642, 24.684], [12.684, 13.826, 24.684], [9.742, 16.01, 24.684], [12.684, 18.193, 24.684], [9.742, 20.377, 24.684], [12.684, 22.561, 24.684]]}, "structure_relaxed_by_DFT": {"cell_angstrom": [[5.884, 0.0, 0.0], [2.942, 15.286, 0.0], [0.0, 0.0, 30.184]], "elements": ["Ti", "Ti", "Ti", "Ti", "Ti", "Ti", "Ti", "Ti", "Ti", "Al", "Al", "Al", "C", "C", "C", "Ti", "Ti", "Ti", "Ti", "Ti", "Ti", "Ti", "Ti", "Ti", "Al", "Al", "Al", "C", "C", "C", "Ti", "Ti", "Ti", "Ti", "Ti", "Ti", "Ti", "Ti", "Ti", "Al", "Al", "Al", "C", "C", "C", "Ti", "Ti", "Ti", "Ti", "Ti", "Ti", "Ti", "Ti", "Ti", "Al", "Al", "Al", "C", "C", "C", "Na", "Na", "Na", "Na", "Na", "Na", "Na", "Na", "Na", "Na", "Na", "Na", "Na", "Na", "Na", "Na", "Na", "Na", "Na", "Na", "Na", "Na", "Na", "Na", "Na", "Na", "Na", "Na"], "positions_angstrom": [[1.485, 4.254, 5.651], [4.427, 9.35, 5.651], [7.369, 14.445, 5.651], [5.882, 1.68, 5.652], [2.94, 6.775, 5.652], [5.882, 11.871, 5.652], [4.396, 4.254, 5.651], [7.338, 9.35, 5.651], [4.396, 14.445, 5.651], [2.941, 1.698, 5.5], [5.883, 6.793, 5.5], [2.941, 11.889, 5.5], [5.883, 3.397, 6.771], [2.941, 8.492, 6.771], [5.883, 13.588, 6.771], [4.416, 2.549, 7.993], [1.474, 7.644, 7.993], [4.416, 12.74, 7.993], [5.884, 15.284, 7.992], [5.884, 5.093, 7.992], [2.942, 10.188, 7.992], [1.469, 2.549, 7.992], [4.411, 7.644, 7.992], [7.353, 12.74, 7.992], [2.942, 15.285, 7.977], [2.942, 5.095, 7.977], [5.884, 10.19, 7.977], [2.942, 1.698, 9.193], [5.884, 6.794, 9.193], [2.942, 11.889, 9.193], [1.45, 0.849, 10.368], [4.393, 5.938, 10.374], [7.352, 11.04, 10.389], [2.925, 3.414, 10.371], [5.88, 8.506, 10.38], [2.96, 13.599, 10.381], [4.411, 0.846, 10.396], [1.47, 5.942, 10.376], [4.429, 11.028, 10.367], [5.877, 3.395, 10.411], [2.934, 8.492, 10.414], [5.892, 13.59, 10.408], [5.888, 0.005, 11.641], [2.912, 5.101, 11.631], [5.892, 10.195, 11.639], [1.457, 4.285, 12.896], [4.397, 9.341, 12.824], [7.397, 14.387, 12.856], [5.881, 1.683, 12.886], [2.95, 6.784, 12.867], [5.832, 11.904, 12.843], [4.39, 4.21, 12.799], [7.325, 9.369, 12.908], [4.455, 14.481, 12.847], [2.925, 1.711, 12.703], [5.872, 6.792, 12.698], [2.946, 11.884, 12.725], [5.839, 3.412, 13.882], [2.939, 8.492, 13.882], [5.904, 13.596, 13.928], [12.942, 11.821, 15.601], [9.951, 13.604, 15.716], [12.817, 15.726, 15.553], [10.24, 17.964, 15.727], [13.351, 20.319, 15.645], [10.173, 22.68, 15.583], [9.995, 9.615, 15.818], [6.908, 9.508, 18.709], [9.827, 11.666, 18.842], [12.788, 13.807, 18.783], [9.851, 15.94, 18.747], [12.819, 18.133, 18.73], [9.918, 20.384, 18.72], [12.842, 22.545, 18.753], [12.693, 11.642, 21.732], [9.752, 13.826, 21.732], [12.693, 16.01, 21.732], [9.752, 18.193, 21.732], [12.693, 20.377, 21.732], [9.752, 22.561, 21.732], [9.752, 9.458, 21.732], [6.81, 9.458, 24.709], [9.752, 11.642, 24.709], [12.693, 13.826, 24.709], [9.752, 16.01, 24.709], [12.693, 18.193, 24.709], [9.752, 20.377, 24.709], [12.693, 22.561, 24.709]]}, "work_of_adhesion_is_capped": "The calculated work to part is larger than the metal's own work of cohesion, so the work of adhesion is the latter. The work to part is the interface's, and a margin of under about 0.1 J/m² doesn't settle which would break first.", "run_times": ["search of a film's placings with PET-MAD (88 atoms): 97 s on 16 vCPUs (AMD EPYC).", "r²SCAN+rVV10 relaxation of a slab, 5 runs (28 to 88 atoms): 20 to 127 s each on 16 vCPUs (AMD EPYC)."]}